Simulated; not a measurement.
{"formula": "Ca5CuAg4", "space_group": "P4/mmm", "property": "plasma frequency and Fermi velocity", "method": {"name": "r²SCAN", "program": "The DFT code and BoltzTraP2 26.3.1", "known_error": "In our tests on 28 metals, its plasma frequencies missed the measured ones by 13% in the median and were mostly too high, most of all in the magnets Fe and FeSn, at 1.7 and 2.6 times the measured."}, "notes": ["BoltzTraP2 interpolated the bands from 3672 irreducible k-points. The sums over the Fermi surface are at 300 K, without spin–orbit coupling. The plasma frequency is Drude's, unscreened. All electrons are taken to have one mean free path λ, which isn't calculated. Correlations that make electrons heavier are left out."], "values": {"plasma_frequency_eV": 6.05, "rms_fermi_velocity_1e5_m_per_s": 6.65, "resistivity_times_mean_free_path_1e-16_ohm_m2": 10.2, "lowest_plasma_frequency_eV": 6.0, "highest_plasma_frequency_eV": 6.15, "resistivity_times_mean_free_path_along_best_axis_1e-16_ohm_m2": 10.1, "resistivity_times_mean_free_path_along_worst_axis_1e-16_ohm_m2": 10.3}, "structure": {"cell": {"a": 3.659, "c": 18.231}, "sites": [["Ca", "1a", 0, 0, 0], ["Ca", "2g", 0, 0, 0.2028], ["Ca", "2g", 0, 0, 0.4062], ["Cu", "1d", 0.5, 0.5, 0.5], ["Ag", "2h", 0.5, 0.5, 0.1016], ["Ag", "2h", 0.5, 0.5, 0.3046]], "relaxed_in": "r²SCAN", "starting_structure": "a calculated one from the Alexandria database"}, "ground_state": {"method": "r²SCAN", "program": "dft", "energy_above_hull_meV_per_atom": 50, "magnetic_order": "none"}, "notes_on_the_results": {"notes": ["The plasma frequency is 6.00 eV in the ab plane and 6.15 along c, with a root mean square of 6.05. On their own k-mesh, these sums have 0.77 states per eV and atom at the Fermi level.", "The resistivity times λ is 10.1 × 10⁻¹⁶ Ω m² in the ab plane and 10.3 along c, with a harmonic mean of 10.2."]}, "run_times": {"this_property": ["r²SCAN single point with band energies (10 atoms, 256 k-points, bands at 45 k-points): 20 s on 4 vCPUs (AMD EPYC).", "r²SCAN single point with band energies, 14 runs (10 atoms, 256 k-points): from 10 s (bands at 240 k-points) to 37 s (bands at 918 k-points) on 16 vCPUs (AMD EPYC), summing to 5.3 min.", "BoltzTraP2, band interpolation and Boltzmann transport, 5 runs (10 atoms, 11 bands): from 23 s (546 irreducible k-points) to 41 s (1,368 irreducible k-points) on 4 vCPUs (AMD EPYC), summing to 2.5 min.", "BoltzTraP2, band interpolation and Boltzmann transport (10 atoms, 11 bands, 3,672 irreducible k-points): 72 s on 32 vCPUs (AMD EPYC).", "Together these used 2.2 vCPU-hours."]}}